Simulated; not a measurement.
{"formula": "Co2Mn3S8", "space_group": "C2/m", "property": "band gap", "method": {"name": "HSE06, without phonons or spin–orbit coupling", "program": "dft", "known_error": "In our tests on 44 magnetic insulators of 3d metals, HSE06 missed the measured gap, mostly an edge of absorption, by 0.7 eV on average, and was usually too wide."}, "notes": ["Whether the gap is direct is judged in the zone of the magnetic cell, which is twice as large as the crystal's primitive cell and folds its bands.", "If this gap lies between the filled and the empty d levels of Co, HSE06 may overstate it, since in pyrite it sets such levels over 1 eV farther apart than GW does (Zhang and Jiang, 2021, Front. Chem. 9, 747972).", "The remaining notes are on the crystal's structure and ground state.", "r²SCAN can choose the wrong magnetic order, or give one to a crystal that really has none."], "values": {"band_gap_eV": 1.12, "gap_type": "indirect", "least_direct_gap_eV": 1.22}, "structure": {"cell": {"a": 11.63, "b": 6.73, "c": 6.217, "beta": 109.22}, "sites": [["Co", "4i", 0.2515, 0, 0.5117], ["Mn", "2a", 0, 0, 0], ["Mn", "4h", 0, 0.252, 0.5], ["S", "4i", 0.122, 0, 0.7261], ["S", "4i", 0.3738, 0, 0.2899], ["S", "8j", 0.1334, 0.241, 0.2902]], "relaxed_in": "r²SCAN", "starting_structure": "a calculated one from the Alexandria database"}, "ground_state": {"method": "r²SCAN", "program": "dft", "energy_above_hull_meV_per_atom": 56, "band_gap_eV": 0.61, "magnetic_order": "antiferromagnetic"}, "run_times": {"this_property": ["HSE06 single point with band energies (26 atoms, 16 k-points, bands at 8 k-points, spin-polarised): 67 s on 16 vCPUs (AMD EPYC)."]}}